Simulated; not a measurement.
{"material": "amorphous La₃₉Si₃₆Al₂₅ oxide", "nominal_atomic_percent": {"Al": 9.33, "La": 14.55, "O": 62.69, "Si": 13.43}, "how_its_cells_were_made": "The learned potential PET-MAD-S 1.6 cooled 6 melts of about 100 atoms (starting temperature 3700 to 4300 K) at 81 to 94 K/ps, with its pressure corrected to DFT's, to 45% of their starting temperature, and then to 300 K in a few ps. VASP, in r²SCAN+rVV10 without spin, then relaxed each glass's atoms and volume at 0 K. Springs kept the hot anions from pairing. So fast a quench leaves more disorder than a real glass has, and the composition may really crystallise or unmix.", "cell": "Number 4 of 6. One cell's values scatter about the glass's.", "atoms_in_the_cell": {"Al": 9, "La": 15, "O": 64, "Si": 14}, "structure": {"method": "A learned potential's quench, last relaxed in r²SCAN+rVV10 by our DFT code.", "cubic_cell_side_angstrom": 11.28, "positions_angstrom": {"Al": [[5.37, 8.81, 5.36], [9.59, 1.17, 1.68], [7.06, 7.61, 7.58], [2.15, 10.94, 7.67], [3.75, 1.17, 3.22], [4.48, 9.38, 8.21], [5.55, 3.97, 3.74], [9.1, 10.75, 10.76], [2.36, 10.26, 4.87]], "La": [[1.73, 7.5, 6.14], [7.62, 4.65, 9.95], [3.41, 4.1, 1.41], [10.61, 9.3, 2.75], [0.87, 2.55, 3.65], [3.2, 7.83, 2.75], [4.16, 6.05, 9.04], [8.93, 3.67, 5.73], [7.09, 6.88, 2.71], [10.61, 5.62, 2.71], [10.94, 5.45, 8.94], [2.17, 0.52, 0.1], [7.52, 1.22, 8.35], [4.04, 2.22, 6.59], [10.0, 9.62, 7.13]], "O": [[1.8, 1.35, 7.54], [0.42, 7.98, 8.33], [3.23, 6.53, 0.67], [1.43, 10.01, 6.38], [8.29, 8.36, 8.58], [10.51, 0.69, 3.11], [8.76, 5.81, 4.49], [8.01, 10.89, 6.74], [5.53, 7.12, 4.77], [0.89, 7.24, 1.67], [8.18, 2.2, 1.47], [9.49, 5.72, 6.99], [3.05, 6.22, 4.47], [5.67, 8.65, 7.13], [2.15, 3.32, 5.67], [3.66, 9.08, 5.1], [8.16, 0.78, 4.4], [8.18, 4.92, 1.59], [11.01, 1.82, 0.77], [5.25, 9.12, 9.74], [3.41, 10.08, 1.21], [1.23, 5.69, 10.59], [6.18, 1.27, 6.06], [5.99, 10.49, 0.59], [3.64, 3.79, 8.49], [1.5, 10.35, 9.21], [7.24, 3.52, 3.68], [1.36, 4.34, 2.33], [9.33, 1.15, 10.22], [5.25, 5.23, 2.56], [9.89, 3.76, 10.4], [10.64, 7.59, 5.4], [9.2, 6.52, 10.24], [6.44, 6.26, 8.56], [9.26, 7.6, 2.47], [6.4, 10.06, 4.8], [9.76, 3.41, 3.09], [3.46, 2.34, 10.81], [5.22, 4.25, 10.48], [8.07, 7.76, 6.12], [3.89, 10.91, 7.67], [1.33, 5.45, 7.2], [7.42, 8.31, 11.09], [7.53, 10.62, 9.93], [1.63, 8.3, 10.76], [11.25, 4.53, 5.04], [0.49, 2.04, 9.62], [10.09, 10.32, 4.93], [5.4, 1.97, 8.94], [1.52, 9.31, 3.66], [8.1, 3.39, 8.06], [5.12, 4.54, 5.36], [4.33, 2.79, 3.44], [10.5, 0.6, 7.81], [5.35, 8.7, 2.37], [2.47, 1.55, 2.06], [3.96, 6.44, 6.82], [5.01, 0.11, 2.81], [9.87, 9.23, 10.34], [2.84, 0.65, 4.65], [9.34, 10.8, 1.18], [0.01, 3.29, 7.39], [2.99, 8.35, 8.44], [10.4, 1.79, 5.39]], "Si": [[6.48, 9.61, 10.64], [4.95, 10.17, 1.78], [0.3, 1.76, 7.99], [1.68, 6.87, 0.29], [0.96, 4.18, 6.28], [1.55, 8.72, 9.22], [4.44, 3.02, 9.69], [9.28, 6.74, 5.73], [4.43, 6.01, 5.34], [8.75, 8.06, 10.1], [7.1, 0.06, 5.45], [10.46, 2.28, 10.59], [8.27, 3.51, 2.4], [9.77, 0.57, 4.58]]}}, "density": {"method": "The volume that VASP's r²SCAN+rVV10 gave after the learned potential's quench.", "known_error": "It was 4% from the measured density (root mean square) in 45 oxide glasses and dense films.", "g_per_cm3": 4.33}, "thermal_conductivity": {"method": "Calculated by the harmonic theory of Allen and Feldman, in r²SCAN+rVV10 without spin, by our plane-wave PAW DFT code. That relaxed the cell's atoms again at its volume, to 0.003 eV/Å, and found its force constants by perturbation theory, at 500 eV and Γ. They were interpolated to 4×4×4 wavevectors, with the long-ranged forces of the Born charges. A mode's diffusivity sums its couplings to the others by the heat flux, and we gave that sum's delta function a Gaussian's standard deviation of 1.2 meV, which is four spacings of the lower half of the modes. The modes have Bose–Einstein statistics, and the structure is frozen at every temperature. Anharmonicity, the long free paths of sound waves, any electrons' heat and a film's interfaces are left out.", "known_error": "It usually reads low, and it failed its check on films. For about 55 bulk oxide glasses at room temperature, it gave a median 0.8 of the measured value, and 0.65 to 1.1 for eight in ten. About a quarter of those were measured as diffusivities, which we multiplied by our own heat capacities. For 19 oxide and nitride films the median was 0.8 too, but that range was 0.5 to 1.6, and it predicted the changes between one laboratory's films no better than assuming none. In–Zn and In–Ga–Zn oxides read 0.45 to 0.75, and no oxide of Hf or Zr could be checked. Other temperatures are nearly unchecked, and the cold values can be much lower still, as Si₃N₄'s was at 100 K.", "at_300_k_w_per_m_k": 0.667, "along_x_y_and_z_at_300_k_w_per_m_k": [0.659, 0.71, 0.633], "by_temperature_w_per_m_k": {"100 K": 0.361, "150 K": 0.481, "200 K": 0.565, "250 K": 0.624, "300 K": 0.667, "400 K": 0.725, "500 K": 0.759, "600 K": 0.781}}, "dielectric_response": {"method": "Perturbation theory in r²SCAN+rVV10 by our DFT code, on a shifted 2×2×2 mesh, with the ions' part from the harmonic modes at Γ. One soft mode can dominate that part in a cell.", "known_error": "These weren't themselves checked against measurements. In 356 oxide cells both constants were a median 2% above those of a method in VASP, whose static constant erred by about 25% against measured oxides. That one was 1.6 to 1.8 times too high for five of nine films with much La or Zr, and only 0.4 to 0.6 of the four highest measured constants, those of Nb₂O₅, SrTa₂O₆, LaLuO₃ and a bismuth borate.", "electronic_dielectric_constant": 3.15, "static_dielectric_constant": 13.2, "mean_born_charges_e": {"Al": 2.65, "La": 3.99, "O": -1.99, "Si": 3.14}}, "run_times": ["r²SCAN+rVV10 relaxation, perturbation theory with a field and Allen–Feldman sums in our DFT code (102 atoms): 488 s on 16 vCPUs (AMD EPYC)."]}